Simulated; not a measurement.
{"formula": "LiClO4·H2O", "space_group": "C2/c", "property": "infrared spectrum", "method": {"name": "r²SCAN, from the harmonic vibrations at Γ and the Born charges", "program": "dft", "known_error": "In our tests of r²SCAN on 200 measured infrared and Raman lines of 41 crystals, half of the frequencies were within 1.6% and nine in ten within 7%, soft ones worst, but no intensity was compared with a measurement."}, "notes": ["By symmetry, the optical modes are 25Ag + 26Bg, seen in Raman spectra alone; and 27Au + 27Bu, seen in infrared spectra alone.", "The lines are at their harmonic, transverse frequencies. Stability away from Γ wasn't calculated. Only some are described one by one, mostly the strongest. Intensities are areas, averaged over directions and for a mole of the formula as it's written. A relative one has the largest as 100, and is null where symmetry forbids the line. Brackets give the direction of the field that is absorbed. Only the main shares of the kinetic energy are given. A line with no motion named may still stretch bonds.", "Harmonic stretches of bonds to H lie several per cent above the real ones.", "The remaining notes are on the crystal's structure and ground state.", "The gap in r²SCAN is typically 20 to 30% too narrow, by our tests."], "caution": "Some of these results are doubtful; see the notes after them.", "structure": {"cell": {"a": 14.248, "b": 5.31, "c": 10.289, "beta": 111.57}, "sites": [["Li", "4c", 0.25, 0.25, 0], ["Li", "4e", 0, 0.5706, 0.25], ["H", "8f", 0.0985, 0.451, 0.0169], ["H", "8f", 0.1409, 0.3575, 0.4392], ["Cl", "8f", 0.1297, 0.0497, 0.2086], ["O", "8f", 0.0668, 0.1689, 0.6566], ["O", "8f", 0.0696, 0.2766, 0.163], ["O", "8f", 0.1213, 0.4674, 0.9392], ["O", "8f", 0.1707, 0.0454, 0.3605], ["O", "8f", 0.2106, 0.0504, 0.1562]], "relaxed_in": "r²SCAN", "starting_structure": "a calculated one from the Materials Project"}, "values": {"infrared_active_lines": 54, "strongest_line_cm-1": 3679, "its_intensity_km_per_mol": 556, "total_intensity_km_per_mol": 4887, "highest_polar_longitudinal_frequency_cm-1": 3706, "lines": [{"frequency_cm-1": 47, "symmetry": "Bg", "relative_intensity": null, "raman_active": true, "kinetic_energy": "O 82%, Cl 18%"}, {"frequency_cm-1": 447, "symmetry": "Bu (⊥ b)", "relative_intensity": 47, "raman_active": false, "kinetic_energy": "H 50%, O 38%", "motion": "turns H₂O groups"}, {"frequency_cm-1": 462, "symmetry": "Au (∥ b)", "relative_intensity": 31, "raman_active": false, "kinetic_energy": "H 55%, O 37%", "motion": "turns H₂O groups"}, {"frequency_cm-1": 696, "symmetry": "Bu (⊥ b)", "relative_intensity": 60, "raman_active": false, "kinetic_energy": "H 75%, O 20%", "motion": "turns H₂O groups"}, {"frequency_cm-1": 1091, "symmetry": "Bu (⊥ b)", "relative_intensity": 34, "raman_active": false, "kinetic_energy": "O 55%, Cl 43%", "motion": "stretches Cl–O antisymmetrically"}, {"frequency_cm-1": 1105, "symmetry": "Bu (⊥ b)", "relative_intensity": 62, "raman_active": false, "kinetic_energy": "O 56%, Cl 43%", "motion": "stretches Cl–O antisymmetrically"}, {"frequency_cm-1": 1127, "symmetry": "Au (∥ b)", "relative_intensity": 79, "raman_active": false, "kinetic_energy": "O 54%, Cl 43%", "motion": "stretches Cl–O antisymmetrically"}, {"frequency_cm-1": 1137, "symmetry": "Bu (⊥ b)", "relative_intensity": 92, "raman_active": false, "kinetic_energy": "O 56%, Cl 43%", "motion": "stretches Cl–O antisymmetrically"}, {"frequency_cm-1": 3679, "symmetry": "Bu (⊥ b)", "relative_intensity": 100, "raman_active": false, "kinetic_energy": "H 93%", "motion": "stretches O–H antisymmetrically"}, {"frequency_cm-1": 3692, "symmetry": "Au (∥ b)", "relative_intensity": 74, "raman_active": false, "kinetic_energy": "H 93%", "motion": "stretches O–H antisymmetrically"}], "all_absorbing_lines_cm-1": [62, 84, 92, 95, 115, 123, 127, 135, 168, 177, 187, 191, 192, 211, 221, 222, 231, 234, 241, 285, 302, 359, 415, 425, 440, 447, 456, 462, 486, 491, 606, 612, 622, 627, 631, 632, 696, 702, 715, 748, 958, 959, 1088, 1091, 1105, 1127, 1137, 1162, 1623, 1624, 3631, 3632, 3679, 3692], "their_relative_intensities": [0, 0, 0, 0, 0, 0, 0, 1, 1, 4, 7, 8, 5, 17, 1, 10, 3, 10, 9, 18, 10, 29, 2, 2, 9, 47, 2, 31, 2, 13, 3, 1, 18, 1, 6, 10, 60, 1, 6, 20, 1, 1, 15, 34, 62, 79, 92, 8, 12, 11, 13, 9, 100, 74]}, "ground_state": {"method": "r²SCAN", "program": "dft", "energy_above_hull_meV_per_atom": 34, "magnetic_order": "none"}, "notes_on_the_results": {"notes": ["The second strongest line, at 1137 cm⁻¹, is 92% as strong as the strongest, so a small error could make them change places.", "The Born charges, as means over directions and each element's atoms, are 1.20 for Li, 0.53 for H, 3.33 for Cl and −1.12 for O."]}, "run_times": {"this_property": ["r²SCAN DFPT Γ-point phonons, permittivity and Born charges with their ground state (36 atoms, 30 k-points): 24 min on 16 vCPUs (AMD EPYC)."]}}